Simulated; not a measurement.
{"formula": "CuGaS2", "space_group": "I-42d", "property": "the gap, split-off energies, and Rashba and valley splittings of an insulator", "method": {"name": "a study of the band edges with spin–orbit coupling, starting from the crystal as relaxed in r²SCAN", "program": "dft", "settings": {"functional": "r2SCAN"}, "run_in": "r²SCAN with spin–orbit coupling", "as_run": ["The DFT code calculated the crystal again in r²SCAN with spin–orbit coupling, self-consistently and with no atom moved."], "in_general": "The DFT code finds the band edges self-consistently with spin–orbit coupling, on the ground state's structure. A Rashba or other linear coefficient is half the slope at which the spins' branches part, from where time reversal joins them. In r²SCAN, split-off energies lie typically 5% under the measurements in Carrier and Wei (arXiv:cond-mat/0403409). One giant Rashba splitting matches Sakano's photoemission (arXiv:1205.3005). The gaps are too narrow. The DFT code gives the levels and spins. Our own scripts take their differences and slopes, and take the crystal field out of a split-off energy by Hopfield's model."}, "notes": ["The DFT code calculated the crystal again in r²SCAN with spin–orbit coupling, self-consistently and with no atom moved."], "structure": {"cell": {"a": 5.319, "c": 10.513}, "sites": [["Cu", "4a", 0, 0, 0], ["Ga", "4b", 0, 0, 0.5], ["S", "8d", 0.2501, 0.25, 0.125]], "relaxed_in": "r²SCAN", "starting_structure": "a measured one from the Crystallography Open Database"}, "values": {"band_gap_with_spin–orbit_coupling_in_r²SCAN_in_eV": 1.24, "split-off_energy_of_the_valence_edge_in_r²SCAN_in_eV": null, "spin_splitting_at_the_valence_edge_in_r²SCAN_in_meV": 0, "linear_coefficient_of_the_valence_edge's_spin_splitting_in_r²SCAN_in_eV_Å": 0.04, "share_of_Rashba's_pattern_in_the_valence_edge's_spins_in_r²SCAN_in_%": 0, "share_of_the_valence_edge's_spins_on_one_axis_in_r²SCAN_in_%": null, "overall_share_of_the_valence_edge's_spins_on_one_axis_in_r²SCAN_in_%": null, "split-off_energy_of_the_conduction_edge_in_r²SCAN_in_eV": null, "spin_splitting_at_the_conduction_edge_in_r²SCAN_in_meV": 0, "linear_coefficient_of_the_conduction_edge's_spin_splitting_in_r²SCAN_in_eV_Å": 0.03, "share_of_Rashba's_pattern_in_the_conduction_edge's_spins_in_r²SCAN_in_%": 0, "share_of_the_conduction_edge's_spins_on_one_axis_in_r²SCAN_in_%": null, "overall_share_of_the_conduction_edge's_spins_on_one_axis_in_r²SCAN_in_%": null, "valley_splitting_of_the_valence_edge_in_r²SCAN_in_meV": 0}, "notes_on_the_results": {"notes": ["Band gap with the coupling: 1.24 eV, direct, at Γ, against 1.25 eV without it.", "Without the coupling, the valence edge at Γ has three levels within 129 meV. With it, the second pair of levels there lies 123 meV lower than the first, and the third 150 meV lower. The closest fit to one threefold level has a split-off energy of 49 meV. That doesn't count as a value, since unrelated levels can fit so small an energy by chance.", "Without the coupling, the conduction edge isn't a threefold level that lies clear of the other bands, so it gets no split-off energy.", "Spins at the valence edge: the band's two branches lie within 1 meV of each other. Near Γ they have no splitting that is linear in k, or one with a coefficient under 0.05 eV Å.", "Spins at the conduction edge: the band's two branches lie within 1 meV of each other. Near Γ they have no splitting that is linear in k, or one with a coefficient under 0.05 eV Å."]}, "run_times": {"this_calculation": ["r²SCAN+SOC single point with band energies (8 atoms, 75 k-points, with a search for the band edges over many further k-points): 58 s on 16 vCPUs (Intel Xeon)."]}}